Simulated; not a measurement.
{"formula": "MoIr3", "space_group": "P6_3/mmc", "property": "surface energy and work function", "of": {"face": "(1 0 -1 0)", "termination": "2 Ir, with MoIr at 0.79 Å beneath it as cut"}, "method": {"name": "r²SCAN on a slab", "program": "dft", "known_error": "In our r²SCAN tests, work functions were 0.2 eV too low on average and up to 0.7 (37 faces of 16 crystals), and five elements' mean surface energies within 21% of measurement; compounds' are untested."}, "notes": ["The surface stress is rough: in our test on one face of a metal, it went from 0.8 to 1.9 N/m with the mesh and the thickness.", "The cut breaks 33.1 Ir–Ir (2.71 to 2.75 Å) and 16.6 Mo–Ir (2.75 Å) bonds per nm², for the two new faces together.", "The slab is bare and stoichiometric. A learned potential (PET-OMat) chose its cut and starting positions, from which r²SCAN relaxed it. A reconstruction may have been missed, and no other thickness was tried.", "The values leave out spin–orbit coupling."], "values": {"surface_energy_J_per_m2": 3.06, "work_function_eV": 5.19, "tensile_surface_stress_averaged_over_directions_N_per_m": 2.9, "outer_atoms_move_out_from_slab_middle_A": {"Ir": -0.13}}, "structure": {"cell": {"a": 5.502, "c": 4.387}, "sites": [["Mo", "2c", "1/3", "2/3", 0.25], ["Ir", "6h", 0.8336, 0.6672, 0.25]], "relaxed_in": "r²SCAN", "starting_structure": "a measured one from the Crystallography Open Database", "slab": {"atoms": 24, "thickness_A": 14.3, "surface_cell": {"a": 4.39, "b": 5.5, "gamma": 90.0}}}, "ground_state": {"method": "r²SCAN", "program": "dft", "energy_above_hull_meV_per_atom": 0, "magnetic_order": "none"}, "run_times": {"this_property": ["The learned potential PET-OMat, first guess at the structure, which DFT may not use (8 atoms): 10 s on 4 vCPUs (AMD EPYC).", "The learned potential PET-OMat, screening and relaxations of candidate slabs, 3 runs (at most 112 atoms): from 29 s (1 face) to 82 s (12 faces) on 16 vCPUs, summing to 2.4 min.", "r²SCAN relaxation in a fixed cell, 3 runs (cell with vacuum): from 26 s (24 atoms, 49 k-points, 4 steps) to 3.0 min (32 atoms, 49 k-points, 5 steps) on 16 vCPUs (AMD EPYC), summing to 4.4 min.", "r²SCAN single point, 3 runs (cell with vacuum): from 29 s (24 atoms, 100 k-points) to 55 s (32 atoms, 100 k-points) on 16 vCPUs (AMD EPYC), summing to 1.9 min.", "r²SCAN single point, 3 runs (8 atoms): from 13 s (1,500 k-points) to 80 s (2,100 k-points) on 4 vCPUs (Intel Xeon), summing to 2.8 min.", "Together these used 2.5 vCPU-hours.", "These runs were for 3 cuts of its faces together."]}}